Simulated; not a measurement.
{"material": "amorphous SiO₂/largely crystalline HfO₂ with an oxide layer of 75% Sc and 25% Ba", "family": "dipole layers between amorphous silica and largely crystalline hafnia", "design": {"dopant": "Ba", "codopant": "Sc", "share": 75}, "added_cations_1e14_per_cm2": {"Ba": 1.81, "Sc": 5.44}, "method": "Learned potentials made this structure. NEP89 quenched the two films, and PET-MAD relaxed them, and then, with every mass set to 25 u, melted the middle of the stack at 5000 K, held it at 3200 K for 4.5 ps, cooled it to 1400 K in 9 ps and then to 100 K, and relaxed it. r²SCAN at 500 eV (PAW, Γ point, dipole correction) then relaxed it for up to 12 steps, towards 0.12 eV/Å. Atoms tagged 0 stayed where the potentials put them, and those tagged 2 moved as one body. The undoped stacks' and crystalline oxides' values were calculated beforehand in the DFT code, with the same PAW files. A threshold shift is the vacuum step of a blank, which is the same stack with a layer of HfO₂, less this stack's.", "check_against_measurements": "This method missed its check: for six elements, differences between mean shifts were 0.32 V off, where 0.25 was allowed and predicting no change gives 0.44. That supports a large change's direction, and not its size. The other quantities are unchecked. No measured shift was compared for Ba. Measured with Sc alone, in other stacks: −0.05 V for a whole film of its oxide, with fixed charge taken out (Adachi et al., ECS Transactions 11(4), 157, 2007).", "limits": "There is no silicon channel, gate metal or fixed charge, and the layer was put at the interface by hand. The potentials have no explicit long-range electrostatics. PET-MAD's energies favour large dipoles more than r²SCAN's do, so it probably exaggerates differences between layers. The slab's free faces can set its gap. The melt's height is fixed by an assumed volume for each oxide, which the added thickness mostly repeats.", "note": "This is one small glass. Its step scatters from glass to glass by 0.6 to 1.2 V, depending on the layer, so only the mean of many is a prediction. A state's shares are as the DFT code divides it among the atoms, and another division would give other shares.", "zero_of_the_shifts": "The blank only adds HfO₂ to HfO₂, which should shift nothing, yet its vacuum step lies 0.26 ± 0.05 V from that of the stack with no layer, for an unknown cause. So the zero of these shifts is unsure by about that much, and those from the blank were mostly more negative than the measured ones.", "threshold_shift_of_all_cells_V": {"mean": -0.555, "standard_error": 0.081, "cells": 128, "mean_from_the_stack_with_no_layer": -0.291}, "r2SCAN": {"vacuum_step_hafnia_less_silica_eV": -1.373, "slab_gap_eV": 4.25, "highest_filled_state_shares": {"O": 0.95, "Si": 0.01, "Hf": 0.01, "Sc": 0.02, "Ba": 0.0}, "lowest_empty_state_shares": {"O": 0.43, "Si": 0.03, "Hf": 0.09, "Sc": 0.27, "Ba": 0.18}, "threshold_shift_V": -0.523, "largest_force_left_eV_per_angstrom": 0.19, "dopants": {"Ba": {"effective_coordination_number": 5.33, "oxygen_bond_angstrom": 2.733, "share_of_its_oxygens_on_Si": 0.5, "share_of_its_oxygens_on_Hf": 0.5}, "Sc": {"effective_coordination_number": 4.87, "oxygen_bond_angstrom": 2.069, "share_of_its_oxygens_on_Si": 0.42, "share_of_its_oxygens_on_Hf": 0.58}}, "Si_O_Si_bridges": 43, "oxygens_on_one_Si": 11, "O_O_bonds": 0}, "structure_from_the_learned_potentials": {"cell_angstrom": [10.5, 10.5, 29.0], "elements": "O O O O Si Si O Si Si Si Si O O Si O O O O Si O O O Si O O O Si Si O Si Si Si Si O O O O Si O O O Si O Si O O O O Si O O O O O O Si Si O Si O O O O O Si O O O O Si O O Hf O O O O O O O O O O O O O O Hf O Hf O Hf O O Hf O O O O O Hf Hf O Hf O O O O O Hf O Hf Hf Hf O Hf O Hf O Hf O O O O O O Hf Hf Hf O Hf O O O Hf Hf Hf O O O O Hf Hf O O Sc Sc O Sc Sc Sc O O Ba O O O Ba O Sc O O O", "tags": "1110011010111111010010010010010001010111011110111000001101001110101001011121111211222112221122121211212122222221122212121212111222121121211211121111111111111111111", "positions_angstrom": [[1.613, 3.108, 10.621], [8.372, 4.458, 17.942], [10.17, 1.42, 14.764], [1.158, 9.436, 7.29], [10.282, 9.322, 8.096], [5.692, 5.444, 12.352], [6.451, 1.5, 10.942], [3.871, 9.848, 6.604], [6.44, 9.616, 13.771], [7.702, 5.45, 6.555], [4.301, 0.053, 9.455], [3.686, 7.118, 10.528], [10.401, 3.189, 12.691], [7.224, 6.624, 14.889], [2.16, 7.537, 12.784], [7.833, 2.604, 12.791], [6.388, 6.367, 6.356], [4.761, 2.07, 13.841], [8.786, 3.986, 8.948], [4.925, 8.612, 6.434], [10.256, 4.539, 9.41], [4.45, 1.598, 8.925], [5.206, 7.167, 7.117], [0.012, 9.128, 12.139], [5.641, 7.363, 8.682], [8.546, 9.056, 5.516], [2.857, 6.492, 11.774], [4.771, 2.083, 7.412], [7.656, 3.997, 5.821], [1.294, 4.552, 9.949], [1.164, 9.407, 5.678], [3.706, 4.853, 8.012], [9.131, 0.048, 5.919], [4.758, 5.011, 9.263], [3.899, 6.18, 7.076], [7.974, 3.566, 10.262], [9.299, 10.493, 7.548], [7.085, 2.908, 11.434], [8.47, 10.277, 10.617], [4.057, 5.709, 12.698], [9.624, 7.906, 7.635], [1.101, 8.71, 13.264], [8.492, 7.407, 18.019], [10.053, 10.116, 10.948], [5.854, 9.943, 9.629], [0.422, 7.996, 5.27], [3.644, 0.065, 10.921], [6.094, 6.423, 11.128], [5.063, 6.499, 9.884], [3.931, 3.467, 7.18], [6.352, 2.299, 7.28], [4.395, 0.877, 6.369], [0.125, 0.099, 5.212], [2.744, 9.601, 5.419], [6.588, 9.584, 12.161], [1.003, 2.292, 11.896], [9.46, 7.758, 6.0], [0.192, 8.255, 14.498], [7.792, 2.586, 6.626], [8.871, 6.288, 5.779], [5.852, 3.93, 11.841], [0.225, 1.04, 11.233], [6.656, 5.71, 13.625], [8.246, 1.367, 5.637], [6.866, 10.436, 10.807], [8.867, 2.793, 7.837], [2.12, 1.926, 13.026], [2.251, 5.004, 8.711], [7.91, 5.144, 8.161], [10.065, 3.029, 14.272], [3.472, 9.816, 8.192], [0.152, 9.412, 9.634], [1.761, 6.008, 18.42], [3.08, 9.387, 20.16], [1.411, 9.498, 23.785], [0.663, 3.958, 15.05], [0.339, 5.95, 19.849], [6.874, 2.154, 16.306], [5.832, 7.865, 17.986], [6.654, 6.0, 23.788], [5.752, 9.335, 20.034], [0.52, 8.215, 18.53], [1.726, 7.748, 21.968], [9.469, 9.503, 23.735], [9.465, 6.007, 23.742], [8.705, 9.597, 16.735], [0.483, 4.188, 18.003], [5.506, 0.75, 23.356], [4.256, 4.257, 21.775], [8.098, 6.004, 22.266], [3.009, 4.372, 18.065], [4.501, 7.741, 19.659], [4.256, 0.75, 21.77], [6.982, 4.252, 21.972], [6.859, 6.0, 18.127], [6.98, 0.752, 21.972], [3.076, 6.011, 20.113], [4.212, 6.01, 23.733], [8.276, 5.954, 20.129], [8.723, 3.524, 15.037], [5.51, 4.252, 23.36], [4.824, 0.593, 19.656], [6.98, 7.752, 21.974], [4.443, 4.227, 19.591], [1.729, 0.75, 21.968], [9.508, 0.752, 21.782], [9.468, 2.502, 23.737], [6.655, 9.502, 23.788], [1.726, 4.254, 21.962], [2.844, 9.5, 22.252], [4.213, 9.503, 23.725], [9.66, 1.011, 19.644], [2.13, 9.575, 18.331], [0.263, 0.75, 23.363], [9.507, 4.254, 21.783], [5.506, 7.751, 23.36], [9.022, 1.665, 17.863], [0.264, 4.251, 23.363], [1.298, 9.533, 16.439], [0.261, 7.749, 23.366], [8.707, 9.533, 19.933], [1.41, 5.997, 23.786], [8.765, 6.521, 15.4], [1.411, 2.504, 23.779], [5.592, 6.002, 19.746], [3.086, 2.509, 19.975], [1.76, 2.598, 18.433], [2.846, 6.002, 22.255], [8.096, 9.502, 22.264], [4.213, 2.502, 23.724], [9.611, 4.276, 19.639], [6.654, 2.501, 23.784], [6.56, 0.625, 18.451], [0.963, 0.606, 18.83], [8.098, 2.501, 22.262], [9.565, 7.573, 19.725], [2.845, 2.503, 22.25], [5.59, 2.512, 19.757], [8.281, 2.596, 20.101], [9.508, 7.749, 21.782], [0.325, 2.666, 19.978], [10.118, 8.13, 16.391], [7.061, 2.622, 18.243], [4.255, 7.75, 21.772], [6.842, 8.174, 14.471], [6.636, 2.321, 14.324], [7.232, 9.279, 18.398], [6.272, 6.153, 16.107], [9.814, 4.842, 16.295], [3.727, 0.601, 12.834], [1.439, 0.634, 15.25], [5.778, 4.24, 17.984], [2.114, 9.915, 13.724], [3.223, 3.753, 14.998], [3.094, 7.633, 18.058], [0.701, 6.394, 16.681], [3.801, 0.126, 17.998], [4.243, 8.058, 15.752], [2.136, 1.938, 16.548], [8.537, 0.933, 16.03], [1.658, 5.582, 11.18], [4.852, 9.783, 14.033], [7.3, 0.319, 14.427]]}, "structure_after_r2SCAN": {"cell_angstrom": [10.5, 10.5, 29.0], "elements": "O O O O Si Si O Si Si Si Si O O Si O O O O Si O O O Si O O O Si Si O Si Si Si Si O O O O Si O O O Si O Si O O O O Si O O O O O O Si Si O Si O O O O O Si O O O O Si O O Hf O O O O O O O O O O O O O O Hf O Hf O Hf O O Hf O O O O O Hf Hf O Hf O O O O O Hf O Hf Hf Hf O Hf O Hf O Hf O O O O O O Hf Hf Hf O Hf O O O Hf Hf Hf O O O O Hf Hf O O Sc Sc O Sc Sc Sc O O Ba O O O Ba O Sc O O O", "tags": "1110011010111111010010010010010001010111011110111000001101001110101001011121111211222112221122121211212122222221122212121212111222121121211211121111111111111111111", "positions_angstrom": [[1.524, 3.085, 10.639], [7.734, 4.384, 17.812], [9.518, 1.432, 14.556], [1.158, 9.436, 7.29], [10.282, 9.322, 8.096], [5.561, 5.331, 12.304], [6.479, 1.409, 11.038], [3.871, 9.848, 6.604], [6.078, 9.575, 13.636], [7.702, 5.45, 6.555], [4.224, 0.071, 9.462], [3.658, 7.13, 10.5], [10.114, 3.331, 12.484], [6.769, 6.643, 14.869], [2.095, 7.512, 12.761], [7.893, 2.488, 12.823], [6.388, 6.367, 6.356], [4.314, 2.158, 13.762], [8.786, 3.986, 8.948], [4.925, 8.612, 6.434], [10.241, 4.544, 9.381], [4.45, 1.598, 8.925], [5.206, 7.167, 7.117], [-0.112, 9.078, 12.106], [5.641, 7.363, 8.682], [8.546, 9.056, 5.516], [2.784, 6.487, 11.711], [4.771, 2.083, 7.412], [7.656, 3.997, 5.821], [1.269, 4.532, 9.928], [1.164, 9.407, 5.678], [3.706, 4.853, 8.012], [9.131, 0.048, 5.919], [4.751, 4.998, 9.257], [3.899, 6.18, 7.076], [7.974, 3.515, 10.262], [9.299, 10.493, 7.548], [7.143, 2.82, 11.442], [8.367, 10.112, 10.55], [3.922, 5.576, 12.562], [9.624, 7.906, 7.635], [0.922, 8.593, 13.254], [7.819, 7.362, 17.929], [9.942, 10.063, 10.916], [5.747, 9.929, 9.628], [0.422, 7.996, 5.27], [3.492, 0.126, 10.888], [6.046, 6.292, 11.103], [5.034, 6.493, 9.868], [3.931, 3.467, 7.18], [6.352, 2.299, 7.28], [4.395, 0.877, 6.369], [0.125, 0.099, 5.212], [2.744, 9.601, 5.419], [6.469, 9.398, 12.085], [0.704, 2.335, 11.854], [9.46, 7.758, 6.0], [-0.006, 7.99, 14.398], [7.792, 2.586, 6.626], [8.871, 6.288, 5.779], [5.891, 3.783, 11.948], [-0.026, 1.05, 11.192], [6.41, 5.686, 13.6], [8.246, 1.367, 5.637], [6.787, 10.326, 10.799], [8.867, 2.793, 7.837], [1.652, 1.861, 13.104], [2.251, 5.004, 8.711], [7.91, 5.144, 8.161], [9.273, 3.018, 13.925], [3.472, 9.816, 8.192], [0.149, 9.418, 9.631], [1.129, 5.94, 18.296], [2.415, 9.352, 19.994], [0.73, 9.435, 23.636], [-0.057, 3.858, 14.853], [-0.325, 5.894, 19.694], [6.311, 2.089, 16.145], [5.182, 7.803, 17.884], [5.973, 5.937, 23.639], [5.101, 9.281, 19.908], [-0.122, 8.174, 18.363], [1.045, 7.685, 21.82], [8.788, 9.44, 23.587], [8.784, 5.944, 23.594], [8.117, 9.487, 16.549], [-0.154, 4.116, 17.873], [4.825, 0.687, 23.208], [3.575, 4.194, 21.626], [7.417, 5.941, 22.117], [2.374, 4.305, 17.931], [3.835, 7.682, 19.513], [3.575, 0.688, 21.621], [6.3, 4.189, 21.824], [6.237, 5.932, 18.054], [6.3, 0.689, 21.823], [2.414, 5.966, 19.975], [3.531, 5.947, 23.584], [7.609, 5.888, 19.986], [8.034, 3.618, 14.879], [4.829, 4.189, 23.211], [4.16, 0.517, 19.495], [6.299, 7.689, 21.826], [3.804, 4.152, 19.448], [1.048, 0.687, 21.819], [8.827, 0.689, 21.633], [8.787, 2.439, 23.588], [5.974, 9.439, 23.639], [1.045, 4.191, 21.814], [2.163, 9.437, 22.103], [3.532, 9.44, 23.576], [9.027, 0.945, 19.519], [1.481, 9.533, 18.143], [-0.418, 0.687, 23.214], [8.826, 4.191, 21.634], [4.824, 7.688, 23.212], [8.397, 1.584, 17.741], [-0.417, 4.188, 23.215], [0.58, 9.653, 16.288], [-0.42, 7.686, 23.218], [8.062, 9.48, 19.793], [0.729, 5.934, 23.638], [8.307, 6.568, 15.336], [0.73, 2.441, 23.63], [4.921, 5.936, 19.631], [2.435, 2.441, 19.836], [1.103, 2.538, 18.311], [2.165, 5.939, 22.106], [7.415, 9.439, 22.115], [3.532, 2.44, 23.575], [8.957, 4.212, 19.497], [5.974, 2.438, 23.635], [5.888, 0.548, 18.261], [0.338, 0.55, 18.734], [7.417, 2.438, 22.114], [8.921, 7.518, 19.571], [2.164, 2.44, 22.101], [4.936, 2.432, 19.601], [7.62, 2.522, 19.953], [8.827, 7.686, 21.633], [-0.33, 2.608, 19.857], [9.626, 8.083, 16.224], [6.422, 2.546, 18.092], [3.574, 7.687, 21.623], [6.369, 8.181, 14.456], [6.197, 2.395, 14.217], [6.597, 9.211, 18.266], [5.765, 6.146, 16.019], [9.238, 4.759, 16.136], [3.364, 0.644, 12.806], [0.836, 0.736, 15.018], [5.143, 4.176, 17.852], [1.824, 9.847, 13.789], [2.542, 3.801, 14.918], [2.444, 7.586, 17.895], [0.129, 6.317, 16.569], [3.181, 0.03, 17.8], [3.733, 8.202, 15.639], [1.505, 1.933, 16.418], [8.006, 0.831, 15.905], [1.572, 5.603, 11.125], [4.49, 9.762, 13.778], [6.832, 0.359, 14.248]]}, "run_times": ["melt and quench of 2 cells with the learned potential PET-MAD, 64 runs (163 atoms): 2,089 to 5,390 s each on 4 vCPUs (AMD EPYC, Intel Xeon).", "r²SCAN relaxation, 128 runs (163 atoms): 116 to 1,160 s each on 16 vCPUs (AMD EPYC, Intel Xeon).", "HSE06 single point, 4 runs (163 atoms): 442 to 1,558 s each on 16 vCPUs (AMD EPYC, Intel Xeon)."]}